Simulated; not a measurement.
{"formula": "Y2Ni4As3P", "space_group": "P-4m2", "property": "electric field gradients and quadrupole couplings", "method": {"name": "r²SCAN", "program": "our DFT code", "known_error": "In our tests on 74 crystals, 83 quadrupole couplings of various elements lay typically 10% from the measured ones, and within 25% four times in five, though small ones can be far off."}, "notes": ["The gradients are for atoms at rest. Vzz is the tensor's principal value of largest size. A coupling is the size of eQVzz/h, for the isotope's tabulated quadrupole moment Q (Stone, IAEA, INDC(NDS)-0833, 2021). A site's number counts its element's sites in the structure's order."], "caution": "Some of these results are doubtful; see the notes after them.", "structure": {"cell": {"a": 4.1, "c": 9.21}, "sites": [["Y", "2g", 0, 0.5, 0.2534], ["Ni", "1a", 0, 0, 0], ["Ni", "1b", 0.5, 0.5, 0], ["Ni", "2g", 0, 0.5, 0.613], ["As", "1c", 0.5, 0.5, 0.5], ["As", "2g", 0, 0.5, 0.8676], ["P", "1d", 0, 0, 0.5]], "relaxed_in": "r²SCAN", "starting_structure": "a calculated one from the Alexandria database"}, "values": {"sites": {"Y": {"Vzz_1e21_V_per_m2": -0.61, "asymmetry": 0.15}, "Ni1": {"Vzz_1e21_V_per_m2": 0.48, "asymmetry": 0.0, "isotope": "61Ni", "quadrupole_coupling_size_MHz": 1.88, "highest_NQR_line_MHz": 0.941}, "Ni2": {"Vzz_1e21_V_per_m2": 0.51, "asymmetry": 0.0, "isotope": "61Ni", "quadrupole_coupling_size_MHz": 1.99, "highest_NQR_line_MHz": 0.994}, "Ni3": {"Vzz_1e21_V_per_m2": -0.48, "asymmetry": 0.5, "isotope": "61Ni", "quadrupole_coupling_size_MHz": 1.87, "highest_NQR_line_MHz": 0.973}, "As1": {"Vzz_1e21_V_per_m2": -10.8, "asymmetry": 0.0, "Vzz_axis": "along c", "isotope": "75As", "quadrupole_coupling_size_MHz": 81.3, "highest_NQR_line_MHz": 40.7}, "As2": {"Vzz_1e21_V_per_m2": 0.41, "asymmetry": 0.38, "Vzz_axis": "along c (towards a neighbouring Ni)", "isotope": "75As", "quadrupole_coupling_size_MHz": 3.11, "highest_NQR_line_MHz": 1.59}, "P": {"Vzz_1e21_V_per_m2": -4.21, "asymmetry": 0.0}}}, "ground_state": {"method": "r²SCAN", "program": "our DFT code", "energy_above_hull_meV_per_atom": 77, "magnetic_order": "none"}, "notes_on_the_results": {"notes": ["At As2, a coarser mesh of k-points changes the gradient by 5%.", "By Löwdin's projections, As1's p orbital along the axis of Vzz holds 1.36 electrons, and the two across it 1.16 each on average; As2's p orbital along the axis of Vzz holds 1.30 electrons, and the two across it 1.33 each on average. These counts move charge from anions to cations, so they compare only between sites with like neighbours, and to about 0.03 electron. In our tests such counts followed large changes of a gradient, but not always those of about 10%.", "The gradient at Ni1, Ni2 and Ni3 is less sure than the known error says. In our repeats of gradients over 0.3 × 10²¹ V/m² that passed our other checks, our DFT code's and VASP's sizes differed by over a quarter at 17 of 48 sites of Ni and 12 of 44 of Ir, against 4% of all others.", "At Y, Ni1, Ni2, Ni3 and P, a coarser mesh of k-points may change the gradient by up to a quarter, or by 0.04 × 10²¹ V/m² where it is small."]}, "run_times": {"this_property": ["Our DFT code, r²SCAN single point with electric field gradients (10 atoms, 2,400 k-points): 33 s on 16 vCPUs (AMD EPYC).", "Our DFT code, r²SCAN single point with electric field gradients (10 atoms, 1,210 k-points): 69 s on 4 vCPUs (AMD EPYC).", "Our DFT code, r²SCAN single point (10 atoms, 576 k-points): 48 s on 4 vCPUs (AMD EPYC).", "Together these used 17 vCPU-minutes."]}}